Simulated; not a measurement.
{"film": "amorphous In–Ga–Zn oxide (In:Ga:Zn = 5:1:6)", "defect": "an oxygen vacancy", "method": "Plane-wave PAW DFT in VASP 6.6.1, with the potentials In_d, Ga_d_GW, Zn, O and H, at 450 eV, in a periodic amorphous cell of about 72 metal atoms, made self-consistent at the one k-point (¼, ¼, ¼). Each run begins with a rough one in PBEsol, which in a charged cell gives a BRMIX warning, as it starts from neutral atoms. Every run is a single point at a structure that r²SCAN relaxed in our DFT code, in a cell that a learned potential had quenched. A defect's structure is a minimum from a search about one site. It needn't be the lowest there, nor its charge the stable one. The cell has one defect for about 100 O, and a uniform background cancels any charge. Its O are matched to the perfect film's by the least movement, which also names any vacant site, and a distance from the defect is from the nearest of that site and its H. r²SCAN and LAK are meta-GGAs, and HSE06 is a screened hybrid. A shift is a core electron's binding energy, as XPS sees it, less its element's mean in the perfect cell. An initial-state shift has no hole, and is that of the depth of r²SCAN's 1s level, for the metals too. A shift with the hole comes from the cost in total energy of taking an electron from one atom's O 1s, In 3d, Ga 2p or Zn 2p shell and out of the cell, while the valence electrons relax, without spin, and the atoms and the other core electrons are held. That cost less the 1s level's depth is set against its mean over eight O, or two atoms of that metal, drawn at random from the perfect cell, and the difference is added to the initial-state shift. A defect's cell is aligned with the perfect one on the levels of the half of the atoms that lie furthest from the defect. The atoms described are any hydroxyl's O, the nearest metal to any H on metal and, where electrons are trapped, the nearby metal or pair of metals whose spheres gain most s electrons in r²SCAN. Beside an H, those must also match the metals that hold the electrons in our DFT code. If that leaves no O or no metal, the most changed one is added, which is that within 4 Å whose 1s level the defect moves most, up or down. In, Ga and Zn count as bonded to O within 2.65, 2.35 and 2.5 Å, and to H within 2.45, 2.2 and 2.25, and H to O within 1.3.", "film's_making": "The film is modelled by 7 cubic, periodic and stoichiometric cells of 162 atoms, with no surface and no hydrogen of their own. A learned potential cooled each from a melt, at 10 K/ps from 1,900 to 700 K, at no pressure. 1 more of this film's cells was dropped for beginning to crystallise. r²SCAN relaxed the cells to zero pressure, though a cube keeps a shear stress of about 1 GPa, and aged them: it put a vacancy (neutral, and +2) or a proton at each O, or a hydride beside each metal atom, relaxed, undid that and relaxed again, and kept any form that was over 0.04 eV lower with no O–O or metal–metal bond. A wider search can still find lower ones. A sputtered or ALD film isn't made so, and its structure may differ.", "known_errors": "An initial-state shift can have the wrong sign beside a defect: in our first 450 or so defects, r²SCAN's hole added 0.4 to 1.0 eV at a hydroxyl, and took 0.3 to 1.0 eV from a metal with trapped electrons, 0.2 ± 0.1 from a hydride's metal and 0.1 ± 0.2 from an O beside a vacancy. Beside a charged defect that was alone, with no free carriers, the shifts would be roughly 0.2 eV higher for each positive charge and lower for each negative one, which can be 100% of them, and that isn't added. The few drawn atoms leave the zero of the shifts with a hole unsure by about 0.04 eV, or 8% of a shift of 0.5 eV. In five defects' cells, a cutoff of 600 eV or four k-points moved r²SCAN's shifts by at most 0.01 eV, or 2% of their mean size. Between gases, such shifts were within about 5% of those of PySCF with all electrons, though each metal had only two or three gases. No larger cell was tried, and no second code has repeated a film.", "lab_check": "Against hydroxyls' measured O 1s shifts in eight crystalline hydroxides and oxyhydroxides, r²SCAN's were 14% (0.16 eV) off on average, mostly too small, which passes our bar of 25%. LAK's and HSE06's were 12% off. In amorphous InGaZnO₄, ZnGa₂O₄ and ZnAl₂O₄, seven separations of O 1s from a metal's line, less the same in that metal's own oxide, were 92% (0.23 eV) off in r²SCAN, which misses that bar, though the sources themselves scatter by 0.1 to 0.3 eV. The shifts of metal–metal bonds in GaSe and InSe had the right sign and were 33% too small, but are too few for a test. No shift at a vacancy or a hydride was checked.", "series": "XPS shifts: oxygen vacancies in amorphous In–Ga–Zn oxide (In:Ga:Zn = 5:1:6)", "cell": {"name": "cell 3, site 79", "atoms_with_no_defect": "In30 Ga6 Zn36 O90", "side_Å": 12.78, "film's_density_g/cm³": 6.14}, "charge": "0", "metals_about_the_vacant_site_in_the_perfect_film": "In2Zn2", "atoms_within_4_Å_of_the_defect_or_described_below,_by_their_numbers_in_this_cell,_xyz_in_Å": "the vacant site: 0.00 0.00 0.00; In 8: 0.97 -0.09 -1.33; Zn 39: -0.08 -1.66 0.77; Zn 65: 1.09 0.27 1.79; In 14: -1.00 2.03 -0.29; O 82: -0.10 1.96 1.58; O 145: 0.42 1.88 -1.80; O 89: -0.67 -2.61 -0.72; O 158: 1.79 -1.77 1.44; O 140: -2.95 1.44 0.01; O 72: 3.13 0.44 -0.99; O 92: -1.16 -2.21 2.37; O 117: 2.58 1.50 1.83; O 116: 1.55 -1.20 -2.94; Ga 31: -3.67 -0.21 -0.07; O 95: -3.16 -0.88 -1.74; O 93: 0.65 0.11 3.70; Zn 62: -2.38 -2.63 -1.50; Zn 71: 1.35 3.30 1.66", "about_this_form": ["In r²SCAN this form's highest filled level lies 0.3 to 0.7 eV under the conduction edge. "], "atoms": [{"line": "O 1s of atom 158", "is": "the most changed O within 4 Å", "neighbours_(and_how_many_O_each_metal_has)": "Zn at 2.00 Å (3 O), In at 2.09 Å (5 O), Zn at 2.17 Å (5 O), Zn at 2.19 Å (4 O)", "from_the_defect_Å": 2.9, "in_the_perfect_film": "Zn at 1.97 Å (4 O), Zn at 2.06 Å (5 O), In at 2.09 Å (6 O)", "moved_from_there_Å": 0.28, "initial-state_shift_in_r²SCAN_eV": 0.14, "of_which_the_change_from_the_perfect_film_eV": 0.38, "shift_with_the_hole_eV": {"r²SCAN": -0.31, "LAK": -0.34, "HSE06": -0.33}}, {"line": "In 3d of atom 8", "is": "a metal with a share of the trapped electrons", "neighbours": "O at 2.04, 2.10 and 2.25 Å; nearest metal Zn at 2.83 Å", "from_the_defect_Å": 1.65, "in_the_perfect_film": "O at 1.98, 2.02, 2.12 and 2.22 Å; nearest metal In at 3.15 Å", "moved_from_there_Å": 0.63, "s_electrons_gained_in_r²SCAN": 0.11, "initial-state_shift_in_r²SCAN_eV": 0.27, "of_which_the_change_from_the_perfect_film_eV": 0.19, "shift_with_the_hole_eV": {"r²SCAN": -0.42, "LAK": -0.44, "HSE06": -0.46}}], "other_atoms_within_4_Å": {"columns": "the atom (and its neighbours), its distance from the defect in Å, its initial-state shift in r²SCAN, and the change in that from the perfect film, in eV", "rows": ["Zn 39 (3 O, was 4 O) 1.83 1.00 1.13", "Zn 65 (4 O) 2.11 0.76 0.53", "In 14 (4 O, was 5 O) 2.28 -0.01 0.41", "O 82 (In2Zn2) 2.52 0.14 0.26", "O 145 (In2Zn) 2.64 -0.16 0.21", "O 89 (Zn3) 2.78 -0.40 0.32", "O 140 (InGaZn) 3.28 -0.35 0.21", "O 72 (In3Ga) 3.31 0.69 0.25", "O 92 (InGaZn2) 3.44 0.68 0.14", "O 117 (GaZn3) 3.50 0.23 0.08", "O 116 (In2Zn) 3.53 -0.30 -0.04", "Ga 31 (4 O) 3.67 0.01 0.10", "O 95 (InGaZn2) 3.71 0.31 0.00", "O 93 (InZn3) 3.76 -0.03 -0.29", "Zn 62 (4 O) 3.85 0.38 0.20", "Zn 71 (5 O) 3.93 0.15 0.16"]}, "initial-state_shifts_in_r²SCAN_of_the_cell's_89_O": {"mean_change_from_the_perfect_film_of_the_11_within_4_Å_eV": 0.14, "greatest_eV": {"here": 0.99, "at_the_same_sites_in_the_perfect_film": 0.88}, "number_over_+0.8_eV": {"here": 2, "at_the_same_sites_in_the_perfect_film": 2}}, "mean_seconds_for_one_hole_on_16_vCPUs,_with_the_last_two_starting_from_r²SCAN's_orbitals": {"the start in PBEsol": 271, "r²SCAN": 384, "LAK": 445, "HSE06": 2807}, "run_times": ["r²SCAN ground state, with core levels and field gradients, in VASP, 2 runs (161 to 162 atoms): 511 to 588 s each on 16 vCPUs (AMD EPYC).", "single points with a core hole in r²SCAN, then LAK, then HSE06, in VASP, 2 runs (161 atoms): 3,122 to 4,695 s each on 16 vCPUs (AMD EPYC, Intel Xeon).", "LAK ground state, with core levels and field gradients, in VASP (161 atoms): 661 s on 16 vCPUs (AMD EPYC).", "HSE06 ground state, with core levels and field gradients, in VASP (161 atoms): 3,805 s on 16 vCPUs (AMD EPYC)."]}